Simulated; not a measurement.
{"material": "Fd-3m HfMo₂(111) on Pmmn RuB₂(100)", "family": "joints between two conductors", "design": {"substrate": "RuB2", "film": "HfMo2", "fit": 1}, "method": "One abrupt interface between two stoichiometric slabs in vacuum, at 0 K, with the film strained to the substrate. Indices are on the axes of each space group's standard setting. Each crystal was relaxed beforehand in r²SCAN+rVV10 in VASP. The learned potential PET-MAD ranked its faces and endings, and with D3 chose the arrangement, and but for magnetic metals and some other magnets set the film's thinning and inner displacements and each slab's far face, which DFT holds as they are. r²SCAN+rVV10 in our DFT code (PAW, 480 eV, dipole correction) relaxed up to 6 Å on each side of the interface, and the same atoms of each slab alone, for up to three pairs of endings. The values are those of the pair with the highest work of separation less the cost of its two cuts, which is the potential's less what the bare slabs gain in DFT.", "check_against_measurements": {"summary": "The works were compared with published values for 30 pairs. The 6 pairs of solid elements, whose values rest on estimated surface energies, were 0.27 J/m² off (root mean square), but the 24 of a metal on a carbide, nitride or boride, mostly measured as liquid drops and then raised by 28% (the median by which the solid metals' calculated surface energies exceed their liquids' measured surface tensions), were 1.3 J/m² too high on average, and their differences hardly beat predicting none (1.15 against 1.26 J/m²). The work functions of 41 faces, nearly all of elements, were 0.31 eV off, and 0.11 eV too low on average. Works between other compounds, and the distance, are unchecked. About a fifth of the library was added after this comparison: most of its magnets, ordered alloys and semimetals, every crystal of over 24 atoms, and those with Pr, Nd or a noble gas.", "properties": {"work of separation": {"bar": "missed, with an error in a change of 1.18 J/m², against a bar of 0.45 and 1.44 for predicting no change", "least_change_taken_as_resolved": "1.45 J/m²"}, "contact potential": {"bar": "missed, with an error in a change of 0.41 eV, against a bar of 0.30 and 0.82 for predicting no change", "least_change_taken_as_resolved": "0.45 eV"}}}, "warnings": ["Nothing tests how far the two crystals would react in time, or whether this interface could be grown. Other faces, endings or oxygen contents can give very different values."], "caution": "Some of these results are doubtful; see the notes after them.", "substrate": {"formula": "RuB2", "space_group": "Pmmn", "lattice_lengths_A": [2.861, 4.645, 4.038], "face": "(100)", "cells_in_the_ending": 1, "outer_planes_before_relaxing": "RuB₂, RuB₂ at 1.4 Å, RuB₂ at 2.9 Å", "on_the_relaxed_bare_face": "each element's outermost atom lies at a depth of 0.0 Å for B and 0.1 Å for Ru", "bare_work_function_eV": 5.12}, "film": {"formula": "HfMo2", "space_group": "Fd-3m", "lattice_lengths_A": [7.535, 7.535, 7.535], "face": "(111)", "cells_in_the_ending": 1, "outer_planes_before_relaxing": "Hf, Mo₃ at 1.6 Å", "on_the_relaxed_bare_face": "each element's outermost atom lies at a depth of 0.0 Å for Hf and 1.3 Å for Mo", "note": "The lattice lengths are the unstrained crystal's, and the bare levels the strained film's.", "bare_work_function_eV": 3.08}, "fit": "3 cells of HfMo₂(111) on 4 of RuB₂(100), with [11-2] along [010], in 75.0 Å² and 150 atoms; the film is strained by +1.0% and +0.7% in the plane and −0.9% along its normal", "values": {"work_of_separation_J_per_m2": 5.29, "shortest_distance_across_A": 2.17, "contact_potential_eV": -2.04}, "standard_errors": {"work_of_separation_J_per_m2": 0.15, "contact_potential_eV": 0.81, "shortest_distance_across_A": 0.03}, "definitions": {"work_of_separation_J_per_m2": "The energy to part the interface into two relaxed slabs, with the film still strained.", "shortest_distance_across_A": "The shortest distance between an atom of the substrate and one of the film.", "contact_potential_eV": "The film's work function less the substrate's, on the bare faces that join.", "standard_errors": "Rough allowances for tied endings, a field in a slab, charge in r²SCAN's bands or a semimetal's gap on the k-mesh. They aren't statistical, and leave out the method's own error."}, "search": ["the learned potential PET-MAD, with D3's dispersion, relaxed 30 placings of 3 pairs of endings, and has a work of separation of 5.90 J/m² for this one", "RuB₂ ends, before relaxing and in one cell of its face, in RuB₂, RuB₂ at 1.4 Å, RuB₂ at 2.9 Å", "HfMo₂ ends, before relaxing and in one cell of its face, in Hf, Mo₃ at 1.6 Å"], "other_endings": ["in the same DFT with HfMo₂ ending in Mo₃, Hf at 1.6 Å, Mo at 2.2 Å, Hf at 2.7 Å, which ranks 0.01 J/m² behind: contact potential −0.41 eV and work of separation 5.07 J/m², with a bare work function of 4.71 eV for HfMo₂ and Mo–B nearest across (its joined cell's furthest atom, of Mo, moved 0.38 Å)", "in the same DFT with HfMo₂ ending in Hf, Mo at 0.5 Å, Hf at 1.1 Å, Mo₃ at 2.7 Å, which ranks 0.14 J/m² behind: contact potential −1.48 eV and work of separation 4.99 J/m², with a bare work function of 3.64 eV for HfMo₂ and Mo–B nearest across (its joined cell's furthest atom, of B, moved 0.32 Å)", "another pair of endings ties with the first, in this ranking or in the potential's alone, so its values could have come first"], "bonding": "shortest distance across 2.17 Å (Mo–B, the film's atom first); contacts within 1.17 times their covalent radii and 0.7 Å of both atoms' shortest: Mo–B 21.3 per nm² at 2.17–2.77 Å, Hf–B 24.0 per nm² at 2.31–2.98 Å, Mo–Ru 9.3 per nm² at 2.63–3.19 Å, Hf–Ru 12.0 per nm² at 2.67–2.90 Å", "structure": {"cell_A": [[0.0, 9.29, 0.0], [-8.075, -4.645, 0.0], [0.0, 0.0, 35.84]], "symbols": "Ru B B Ru B B Ru B B Ru B B Ru B B Ru B B Ru B B Ru B B Ru B B Ru B B Ru B B Ru B B Ru B B Ru B B Ru B B Ru B B Ru B B Ru B B Ru B B Ru B B Ru B B Ru B B Ru B B Ru B B Ru B B Ru B B Ru B B Ru B B Ru B B Ru B B Ru B B Ru B B Mo Hf Mo Mo Mo Hf Mo Hf Mo Mo Mo Hf Mo Hf Mo Mo Mo Hf Mo Hf Mo Mo Mo Hf Mo Hf Mo Mo Mo Hf Mo Hf Mo Mo Mo Hf Mo Hf Mo Mo Mo Hf Mo Hf Mo Mo Mo Hf Mo Hf Mo Mo Mo Hf", "substrate_atoms": 96, "positions_from_the_learned_potential_A": [[-0.58, 0.0, 6.58], [-2.55, 3.81, 6.51], [-2.55, 0.85, 6.51], [-3.38, 2.33, 7.76], [-1.42, 3.22, 7.8], [-1.42, 1.43, 7.8], [-0.59, 0.0, 9.32], [-2.54, 3.74, 9.26], [-2.54, 0.91, 9.26], [-3.42, 2.32, 10.68], [-1.46, 3.24, 10.69], [-1.46, 1.41, 10.7], [-0.61, 0.01, 12.16], [-2.57, 3.73, 12.12], [-2.57, 0.91, 12.14], [-3.42, 2.32, 13.6], [-1.46, 3.2, 13.55], [-1.47, 1.38, 13.61], [-0.6, -0.01, 15.09], [-2.54, 3.73, 14.98], [-2.55, 0.93, 15.08], [-3.46, 2.52, 16.41], [-1.52, 3.4, 16.53], [-1.48, 1.49, 16.5], [-0.58, 4.65, 6.58], [-2.55, -0.84, 6.51], [-2.55, 5.49, 6.51], [-3.38, 6.97, 7.76], [-1.42, 7.87, 7.8], [-1.42, 6.07, 7.8], [-0.59, 4.65, 9.32], [-2.54, -0.91, 9.26], [-2.54, 5.55, 9.26], [-3.42, 6.97, 10.68], [-1.46, 7.88, 10.69], [-1.46, 6.05, 10.7], [-0.61, 4.64, 12.11], [-2.57, -0.91, 12.13], [-2.57, 5.55, 12.12], [-3.42, 6.96, 13.55], [-1.48, 7.9, 13.59], [-1.45, 6.07, 13.53], [-0.59, 4.62, 14.92], [-2.56, -0.94, 15.06], [-2.51, 5.54, 14.94], [-3.39, 6.8, 16.32], [-1.42, 7.82, 16.53], [-1.5, 5.9, 16.5], [-4.62, 4.65, 6.58], [-6.59, -0.84, 6.51], [-6.59, 5.49, 6.51], [-7.42, -2.32, 7.76], [-5.46, -1.42, 7.8], [-5.46, 6.07, 7.8], [-4.63, 4.65, 9.32], [-6.58, -0.91, 9.26], [-6.58, -3.74, 9.26], [-7.46, -2.32, 10.68], [-5.5, -1.41, 10.69], [-5.5, 6.05, 10.7], [-4.66, 4.65, 12.09], [-6.61, -0.92, 12.13], [-6.61, -3.73, 12.12], [-7.46, -2.33, 13.53], [-5.52, -1.41, 13.58], [-5.51, 6.06, 13.57], [-4.55, 4.68, 14.87], [-6.57, -0.92, 15.1], [-6.54, -3.73, 15.07], [-7.58, -2.38, 16.3], [-5.53, -1.28, 16.84], [-5.49, -2.97, 16.6], [-4.62, 0.0, 6.58], [-6.59, 3.81, 6.51], [-6.59, 0.85, 6.51], [-7.42, 2.33, 7.76], [-5.46, 3.22, 7.8], [-5.46, 1.43, 7.8], [-4.63, 0.0, 9.32], [-6.58, 3.74, 9.26], [-6.58, 0.91, 9.26], [-7.46, 2.32, 10.68], [-5.5, 3.24, 10.69], [-5.5, 1.41, 10.7], [-4.65, -0.0, 12.11], [-6.61, 3.74, 12.12], [-6.61, 0.91, 12.11], [-7.47, 2.34, 13.51], [-5.5, 3.25, 13.56], [-5.51, 1.42, 13.52], [-4.64, 0.0, 14.9], [-6.56, 3.73, 14.98], [-6.62, 0.92, 14.96], [-7.5, 2.37, 16.33], [-5.44, 1.6, 16.06], [-5.63, 1.64, 17.67], [-2.85, 3.0, 29.33], [-0.15, 1.45, 28.88], [-4.17, -0.87, 27.43], [-2.84, 1.42, 27.43], [-1.51, 8.42, 27.42], [-0.15, 1.44, 25.8], [-2.84, -0.11, 25.28], [-2.84, 2.99, 24.72], [-1.5, 0.66, 23.12], [-0.15, 2.98, 23.12], [-4.19, 0.66, 23.12], [-2.79, 3.01, 21.5], [-0.16, 1.41, 20.9], [-2.8, -0.12, 20.42], [-6.79, -2.51, 18.8], [-0.31, -0.13, 18.44], [-1.45, 2.29, 18.61], [-3.26, 0.01, 17.39], [-5.54, -1.65, 29.33], [-2.84, 6.1, 28.88], [-6.86, 3.77, 27.43], [-5.53, 6.07, 27.43], [-4.2, 3.77, 27.42], [-2.84, 6.09, 25.8], [-5.53, 4.53, 25.28], [-5.54, -1.66, 24.72], [-4.19, 5.31, 23.12], [-2.85, 7.63, 23.12], [-6.88, 5.31, 23.12], [-5.53, -1.72, 21.57], [-2.84, 6.06, 20.92], [-5.54, 4.54, 20.46], [-1.56, 6.9, 18.6], [-2.75, 4.54, 18.5], [-4.28, 6.77, 18.79], [-5.63, 4.14, 17.33], [-0.15, 7.64, 29.33], [-5.53, 1.45, 28.88], [-1.48, 3.77, 27.43], [-0.15, 6.07, 27.43], [-6.89, -0.87, 27.42], [-5.53, 1.44, 25.8], [-0.15, 4.53, 25.28], [-0.15, 7.63, 24.72], [-6.88, 0.66, 23.12], [-5.54, 2.98, 23.12], [-1.5, 5.31, 23.12], [-0.22, 7.67, 21.52], [-5.53, 1.46, 21.1], [-0.17, 4.53, 20.49], [-4.12, 2.3, 19.13], [-5.49, -0.17, 19.1], [-6.99, 2.3, 19.18], [-7.74, -0.0, 17.54]], "relaxed_positions_A": [[-0.58, 0.0, 6.58], [-2.55, 3.81, 6.51], [-2.55, 0.85, 6.51], [-3.38, 2.33, 7.76], [-1.42, 3.22, 7.8], [-1.42, 1.43, 7.8], [-0.59, 0.0, 9.32], [-2.54, 3.74, 9.26], [-2.54, 0.91, 9.26], [-3.42, 2.32, 10.68], [-1.46, 3.24, 10.69], [-1.46, 1.41, 10.7], [-0.6, 0.0, 12.18], [-2.56, 3.73, 12.13], [-2.56, 0.92, 12.15], [-3.41, 2.32, 13.58], [-1.45, 3.21, 13.56], [-1.46, 1.39, 13.62], [-0.61, -0.01, 15.12], [-2.54, 3.73, 15.01], [-2.56, 0.93, 15.08], [-3.46, 2.5, 16.45], [-1.53, 3.4, 16.57], [-1.48, 1.46, 16.52], [-0.58, 4.65, 6.58], [-2.55, -0.84, 6.51], [-2.55, 5.49, 6.51], [-3.38, 6.97, 7.76], [-1.42, 7.87, 7.8], [-1.42, 6.07, 7.8], [-0.59, 4.65, 9.32], [-2.54, -0.91, 9.26], [-2.54, 5.55, 9.26], [-3.42, 6.97, 10.68], [-1.46, 7.88, 10.69], [-1.46, 6.05, 10.7], [-0.6, 4.64, 12.12], [-2.56, -0.91, 12.14], [-2.56, 5.55, 12.13], [-3.42, 6.96, 13.56], [-1.47, 7.89, 13.61], [-1.45, 6.06, 13.55], [-0.59, 4.62, 14.94], [-2.57, -0.95, 15.08], [-2.51, 5.53, 14.96], [-3.41, 6.78, 16.38], [-1.44, 7.83, 16.56], [-1.5, 5.9, 16.52], [-4.62, 4.65, 6.58], [-6.59, -0.84, 6.51], [-6.59, 5.49, 6.51], [-7.42, -2.32, 7.76], [-5.46, -1.42, 7.8], [-5.46, 6.07, 7.8], [-4.63, 4.65, 9.32], [-6.58, -0.91, 9.26], [-6.58, -3.74, 9.26], [-7.46, -2.32, 10.68], [-5.5, -1.41, 10.69], [-5.5, 6.05, 10.7], [-4.64, 4.65, 12.11], [-6.6, -0.92, 12.14], [-6.6, -3.72, 12.14], [-7.44, -2.32, 13.54], [-5.5, -1.41, 13.59], [-5.5, 6.06, 13.58], [-4.57, 4.66, 14.91], [-6.57, -0.9, 15.11], [-6.54, -3.74, 15.09], [-7.58, -2.41, 16.34], [-5.51, -1.26, 16.77], [-5.51, -2.97, 16.61], [-4.62, 0.0, 6.58], [-6.59, 3.81, 6.51], [-6.59, 0.85, 6.51], [-7.42, 2.33, 7.76], [-5.46, 3.22, 7.8], [-5.46, 1.43, 7.8], [-4.63, 0.0, 9.32], [-6.58, 3.74, 9.26], [-6.58, 0.91, 9.26], [-7.46, 2.32, 10.68], [-5.5, 3.24, 10.69], [-5.5, 1.41, 10.7], [-4.65, -0.0, 12.11], [-6.6, 3.74, 12.13], [-6.61, 0.91, 12.12], [-7.47, 2.34, 13.51], [-5.5, 3.25, 13.57], [-5.5, 1.42, 13.53], [-4.65, 0.02, 14.91], [-6.57, 3.72, 15.0], [-6.61, 0.93, 14.97], [-7.52, 2.38, 16.38], [-5.44, 1.62, 16.07], [-5.6, 1.66, 17.71], [-2.85, 2.99, 29.4], [-0.16, 1.45, 28.95], [-4.18, -0.88, 27.5], [-2.85, 1.42, 27.5], [-1.52, 8.41, 27.5], [-0.16, 1.43, 25.87], [-2.85, -0.12, 25.35], [-2.85, 2.98, 24.79], [-1.51, 0.65, 23.19], [-0.16, 2.97, 23.19], [-4.2, 0.65, 23.19], [-2.8, 3.0, 21.57], [-0.18, 1.4, 20.95], [-2.81, -0.14, 20.49], [-6.82, -2.52, 18.87], [-0.34, -0.13, 18.47], [-1.46, 2.3, 18.64], [-3.33, 0.01, 17.41], [-5.55, -1.65, 29.4], [-2.85, 6.09, 28.95], [-6.87, 3.77, 27.5], [-5.54, 6.06, 27.5], [-4.21, 3.77, 27.5], [-2.85, 6.08, 25.87], [-5.54, 4.53, 25.35], [-5.54, -1.67, 24.79], [-4.2, 5.3, 23.19], [-2.86, 7.62, 23.19], [-6.89, 5.3, 23.19], [-5.54, -1.73, 21.61], [-2.86, 6.05, 20.97], [-5.56, 4.55, 20.5], [-1.57, 6.89, 18.65], [-2.74, 4.53, 18.54], [-4.32, 6.78, 18.85], [-5.66, 4.14, 17.37], [-0.16, 7.64, 29.4], [-5.54, 1.45, 28.95], [-1.49, 3.77, 27.5], [-0.16, 6.06, 27.5], [-6.9, -0.88, 27.5], [-5.54, 1.43, 25.87], [-0.16, 4.53, 25.35], [-0.16, 7.62, 24.79], [-6.89, 0.65, 23.19], [-5.55, 2.97, 23.19], [-1.51, 5.3, 23.19], [-0.23, 7.65, 21.59], [-5.54, 1.46, 21.13], [-0.19, 4.5, 20.55], [-4.13, 2.32, 19.18], [-5.49, -0.18, 19.15], [-7.01, 2.29, 19.23], [-7.73, 0.0, 17.56]], "largest_force_eV_per_A": 0.049}, "notes_on_the_results": {"warnings": ["The joined cell has rearranged, moving an atom of B in RuB₂ by 1.6 Å, and another search could end elsewhere.", "The crystals have begun to react or mix, and the values include that. These atoms have lost at least half of their shortest bonds to their own crystal, and are bonded to the other: 1 B of RuB₂ (from B to Mo)."]}, "run_times": ["structure search with the learned potential PET-MAD and D3 (150 atoms): 206 s on 16 vCPUs (Intel Xeon).", "r²SCAN+rVV10 relaxation of a slab in our DFT code, 7 runs (54 to 150 atoms): 89 to 895 s each on 16 vCPUs (AMD EPYC, Intel Xeon).", "r²SCAN+rVV10 single point of a slab in our DFT code, 7 runs (54 to 150 atoms): 125 to 451 s each on 16 vCPUs (Intel Xeon)."]}